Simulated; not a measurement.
{"formula": "LiVSeS", "space_group": "P6_3mc", "property": "electric field gradients and quadrupole couplings", "method": {"name": "r²SCAN", "program": "dft", "known_error": "In our tests on 74 crystals, none a known magnet or with a U, 83 quadrupole couplings lay typically 10% from the measured ones, but small ones can be far off, and in four salts with nearly degenerate d orbitals Fe's Mössbauer splittings were mostly 1.6 to 3 times too large."}, "notes": ["The gradients are for atoms at rest. Vzz is the tensor's principal value of largest size. A coupling is the size of eQVzz/h, for the isotope's tabulated quadrupole moment Q (Stone, IAEA, INDC(NDS)-0833, 2021).", "The gradients are those of the magnetic state, whose order, uneven filling of the orbitals or slight distortion can give a site a gradient or an asymmetry that the structure's symmetry forbids. Where it makes a site's atoms differ, the largest is given. An NQR line leaves out the hyperfine field of that order, which would split it.", "The remaining notes are on the crystal's structure and ground state.", "r²SCAN can choose the wrong magnetic order, or give one to a crystal that really has none."], "caution": "The crystal's structure or ground state is in some doubt; see the notes after the results.", "structure": {"cell": {"a": 3.407, "c": 13.024}, "sites": [["Li", "2a", 0, 0, 0], ["V", "2a", 0, 0, 0.2337], ["Se", "2b", "1/3", "2/3", 0.3561], ["S", "2b", "1/3", "2/3", 0.1233]], "relaxed_in": "r²SCAN", "starting_structure": "a calculated one from the Open Quantum Materials Database"}, "values": {"sites": {"Li": {"Vzz_1e21_V_per_m2": -0.029, "asymmetry": 0.12, "isotope": "7Li", "quadrupole_coupling_size_MHz": 0.028, "highest_NQR_line_MHz": 0.014}, "V": {"Vzz_1e21_V_per_m2": 3.49, "asymmetry": 0.55, "Vzz_axis": "at right angles to c", "isotope": "51V", "quadrupole_coupling_size_MHz": 4.39, "highest_NQR_line_MHz": 0.912}, "Se": {"Vzz_1e21_V_per_m2": -4.86, "asymmetry": 0.14}, "S": {"Vzz_1e21_V_per_m2": -2.36, "asymmetry": 0.13, "isotope": "33S", "quadrupole_coupling_size_MHz": 3.96, "highest_NQR_line_MHz": 1.98}}}, "ground_state": {"method": "r²SCAN", "program": "dft", "energy_above_hull_meV_per_atom": 55, "magnetic_order": "antiferromagnetic"}, "notes_on_the_results": {"notes": ["By Löwdin's projections, V's d orbitals hold 3.82 electrons, and dxy + dx²−y² − (dxz + dyz)/2 − dz² is +0.14, with z along the axis of Vzz. These counts move charge from anions to cations, so they compare only between sites with like neighbours, and to about 0.03 electron. A positive imbalance makes Vzz more positive, but uneven p orbitals, which aren't counted, often outweigh it.", "The remaining notes are on the crystal's structure and ground state.", "A non-collinear magnetic order, of which none was calculated, is likely to be lower.", "In its magnetic order, a distortion shifts atoms by up to 0.01 Å, which is averaged out in the structure that is given.", "Without a U, the gap in r²SCAN of a compound with moments on an open d shell can be several times too narrow."]}, "run_times": {"this_property": ["r²SCAN single point with electric field gradients (32 atoms, 108 k-points, spin-polarised): 83 s on 16 vCPUs (Intel Xeon).", "r²SCAN single point (32 atoms, 108 k-points, spin-polarised): 2.0 min on 16 vCPUs (Intel Xeon).", "Together these used 55 vCPU-minutes."]}}